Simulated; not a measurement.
{"formula": "CsBa2PuO5", "space_group": "Immm", "property": "refractive index and optical absorption", "method": {"name": "r²SCAN by independent particles, moved to HSE06's gap, without excitons, local fields, phonons or spin–orbit coupling", "program": "dft", "known_error": "We have no test on magnets, and in our tests on 54 other crystals with direct gaps over 1.2 eV, it missed the refractive index measured below the gap by 3% on average."}, "notes": ["Spin–orbit coupling, which is left out, splits a partly filled f shell, and may change the gap and this spectrum markedly.", "The onsets share the error of HSE06's gap. We have no test on such magnets, and in our tests on four magnetic dioxides of actinides HSE06 missed the measured gap by 0.3 eV on average.", "The remaining notes are on the crystal's structure and ground state.", "A partly filled 5f shell has several states in r²SCAN, and a calculation can end in one that is up to 0.1 eV per atom above the lowest, with another gap and another ranking of the magnetic orders.", "r²SCAN puts the filled 5f levels of plutonium too high and the empty ones too low, so the real gap may be much wider than r²SCAN's, as it was by 1.5 to 2 eV in our tests of three dioxides.", "With spin–orbit coupling a gap in r²SCAN is usually too narrow, so it needn't be nearer the real one than the gap without.", "r²SCAN can choose the wrong magnetic order, or give one to a crystal that really has none."], "caution": "Some of these results are doubtful; see the notes after them.", "values": {"refractive_index_at_long_wavelengths": 1.94, "electronic_permittivity": 3.77, "refractive_index_at_589_nm": 1.99, "refractive_index_at_589_nm_by_polarisation": {"along a": 1.95, "along b": 1.97, "along c": 2.05}, "birefringence_at_long_wavelengths": 0.098, "birefringence_at_589_nm": 0.106, "abbe_number": 27, "onset_of_direct_absorption_at_1_per_μm_eV": 3.51, "onset_above_band_gap_eV": 0.81, "onset_of_direct_absorption_at_10_per_μm_eV": 5.19, "direct_absorption_at_589_nm_per_μm": 0, "efficiency_of_an_ideal_solar_cell_0.5_μm_thick_by_direct_absorption_percent": 2.0}, "structure": {"cell": {"a": 4.412, "b": 6.7, "c": 12.173}, "sites": [["Cs", "2a", 0, 0, 0], ["Ba", "4j", 0.5, 0, 0.2743], ["Pu", "2c", 0.5, 0.5, 0], ["O", "2d", 0.5, 0, 0.5], ["O", "8l", 0, 0.2108, 0.3694]], "relaxed_in": "r²SCAN", "starting_structure": "a calculated one from the Alexandria database"}, "ground_state": {"method": "r²SCAN", "program": "dft", "energy_above_hull_meV_per_atom": 0, "magnetic_order": "ferromagnetic", "kind_of_order_is_decided_in_this_method": false}, "notes_on_the_results": {"notes": ["Every transition is moved up by 1.67 eV, which makes the least direct gap 2.84 eV, as in HSE06. The band gap in HSE06 is 2.70 eV, and without phonons nothing is absorbed between the two.", "The transition across r²SCAN's least direct gap, at Γ, is forbidden or nearly so: its Kane energy 2|p|²/m is under 0.01 eV. No transition at that point up to 3.0 eV higher has a mean Kane energy of 1 eV.", "Direct absorption that is under 1 per μm, but can still matter in a thick piece, begins at the least direct gap of 2.84 eV.", "Some polarisation reaches 1 per μm at 3.14 eV, but from 3.28 to 3.47 eV none does, and only at 3.57 eV do they all. By axis, it is first reached at 3.50 eV along a, 3.51 eV along b and 3.19 eV along c. In between, the strongest absorption falls back to 0.63 per μm, at 3.32 eV.", "Up to 10 eV, the mean ε₂, smoothed by 0.1 eV, has peaks of 0.36 at 3.7 eV, 0.42 at 4.3 eV, 4.3 at 6.7 eV and 3.6 at 8.5 eV.", "Sunlight (AM1.5G) offers 4.0 mA/cm² above the band gap of 2.70 eV, of which a film 500 nm thick on a mirror, with no reflection at its front, absorbs 0.9 by direct transitions. With only the radiative loss of a perfect absorber with that gap, a film's efficiency would be 2.0%. That is as uncertain as the absorption near the edge.", "The shift exceeds the gap that it corrects, so the strength of the absorption near the edge is uncertain. Where that absorption is strong, the index is uncertain too, even at long wavelengths. In a magnet one shift for all transitions is crude, and those within an ion's own shell, which colour many such crystals, are missing. Its magnetic order, with its orbitals, has less symmetry than the given structure, and so adds to any difference between polarisations. Domains, or warmth, would average that part out. With Pu, spin–orbit coupling could lower the edge by anything from almost nothing to about 1.2 eV, and no value from this spectrum is corrected for that. If p, d or f levels of Pu form a band edge, spin–orbit coupling mixes them, which can brighten a weak or forbidden transition, though not one that parity forbids, and can shrink the spread between polarisations. r²SCAN misplaces the f levels of Pu, so the transitions from or to them are unreliable.", "The order of its spins splits polarisations that the given structure makes alike, so the spread of the onsets is unsure, and the birefringence may owe something to that order.", "A weaker band lies below the main absorption, and the onset at 1 per μm may be either's.", "The remaining notes are on the crystal's structure and ground state.", "The ground state's moments on plutonium are the spins alone, without the orbital moments that spin–orbit coupling brings. The real moments on plutonium, and their order, may be quite different, or they may vanish.", "The magnetic order is undecided, since the lowest states are too close to rank with confidence.", "A distortion to a lower symmetry strains the crystal by up to 0.3% and shifts atoms by up to 0.04 Å, which is averaged out in the structure that is given."]}, "run_times": {"this_property": ["HSE06 single point with band energies, 2 runs (9 atoms, 45 k-points, bands at 8 k-points, spin-polarised): 3.5 to 7.0 min each on 16 vCPUs (Intel Xeon).", "PBEsol+U single point, 2 runs (9 atoms, 16 k-points, spin-polarised): 13 to 17 s each on 4 vCPUs (Intel Xeon).", "PBEsol+U search for the lowest filling of the orbitals (9 atoms, 16 k-points, spin-polarised, light settings): 34 s on 4 vCPUs (Intel Xeon).", "r²SCAN single point with independent-particle optics, 2 runs (9 atoms, 243 k-points, spin-polarised): 74 s (1 k-point for the optics, 36 empty bands) and 6.0 min (58 empty bands, k·p interpolation between the k-points) on 16 vCPUs (Intel Xeon).", "Together these used 4.8 vCPU-hours."]}}